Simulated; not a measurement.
{"formula": "Rb3BiSb2O6", "space_group": "P-3m1", "property": "refractive index and optical absorption", "method": {"name": "r²SCAN with spin–orbit coupling, by independent particles, with the shift that would give HSE06's gap without the coupling, and without excitons, local fields or phonons", "program": "dft", "known_error": "In our tests it missed 15 measured gaps of compounds of Tl, Pb or Bi by 0.4 eV on average, mostly too low, and eight refractive indices were 4% too high."}, "notes": ["Each transition is smeared by 0.1 eV, which limits how well an onset is placed.", "Local fields, which are strong in a molecule or a molecular ion, would lower the index most along its bonds, and can halve the birefringence.", "The remaining notes are on the crystal's structure and ground state.", "The gap in r²SCAN is typically 20 to 30% too narrow, by our tests.", "With spin–orbit coupling a gap in r²SCAN is usually too narrow, so it needn't be nearer the real one than the gap without."], "caution": "Some of these results are doubtful; see the notes after them.", "structure": {"cell": {"a": 6.208, "c": 7.503}, "sites": [["Rb", "1a", 0, 0, 0], ["Rb", "2d", "1/3", "2/3", 0.3478], ["Bi", "1b", 0, 0, 0.5], ["Sb", "2d", "1/3", "2/3", 0.8116], ["O", "6i", 0.1743, 0.8257, 0.6896]], "relaxed_in": "r²SCAN", "starting_structure": "a guess, made by putting other elements into another crystal's structure, and relaxing or resizing it with learned potentials"}, "values": {"refractive_index_at_long_wavelengths": 2.1, "electronic_permittivity": 4.41, "refractive_index_at_589_nm": 2.31, "refractive_index_at_589_nm_by_polarisation": {"across c": 2.38, "along c": 2.16}, "birefringence_at_long_wavelengths": 0.118, "birefringence_at_589_nm": 0.222, "abbe_number": null, "onset_of_direct_absorption_at_1_per_μm_eV": 1.87, "onset_above_band_gap_eV": 0.06, "onset_of_direct_absorption_at_10_per_μm_eV": 3.13, "direct_absorption_at_589_nm_per_μm": 2.5, "efficiency_of_an_ideal_solar_cell_0.5_μm_thick_by_direct_absorption_percent": 23.9}, "ground_state": {"method": "r²SCAN", "program": "dft", "energy_above_hull_meV_per_atom": 0, "magnetic_order": "none"}, "notes_on_the_results": {"notes": ["Every transition is moved up by 0.50 eV, which without the coupling would make the least direct gap 2.43 eV, as in HSE06. The coupling narrows r²SCAN's least direct gap by 0.62 eV, to 1.31 eV, which the shift makes 1.81 eV. It narrows r²SCAN's band gap by 0.62 eV, and the same change turns the 2.43 eV in HSE06 into 1.81 eV.", "Some polarisation reaches 1 per μm at 1.84 eV, and at 2.35 eV all of them do, a spread of 0.51 eV. By axis, it is first reached at 1.84 eV across c and 2.35 eV along c.", "Up to 9 eV, the mean ε₂, smoothed by 0.1 eV, has peaks of 4.2 at 4.1 eV, 4.5 at 4.9 eV and 3.3 at 7.0 eV.", "Light of 589 nm lies above the direct gap, so the index there is the real part of a complex one, which we haven't tested and which can change fast with the wavelength. The mean index rises by 0.0444 from 656 to 486 nm, for an Abbe number of 29.4, which doesn't count, since the crystal absorbs at or near those wavelengths.", "Sunlight (AM1.5G) offers 19.3 mA/cm² above the band gap of 1.81 eV, of which a film 500 nm thick on a mirror, with no reflection at its front, absorbs 17.2. With only the radiative loss of a perfect absorber with that gap, a film's efficiency would be 23.9%.", "Without the coupling, by the same functional and shift, absorption would reach 1 per μm at 2.44 eV, which is 0.01 eV above its band gap of 2.43 eV; the spread between polarisations would be 0.64 eV; the index at 589 nm would be 2.20; a film's efficiency would be 13.2%."]}, "run_times": {"this_property": ["HSE06 single point with band energies (12 atoms, 36 k-points, bands at 1 k-point): 8 s on 16 vCPUs (AMD EPYC).", "r²SCAN+SOC single point with band energies (12 atoms, 36 k-points, with a search for the band edges over many further k-points): 9 s on 16 vCPUs (AMD EPYC).", "r²SCAN+SOC single point with independent-particle optics (12 atoms, 100 k-points, 6,400-point k-mesh for the optics, 204 bands): 7.7 min on 16 vCPUs (AMD EPYC).", "r²SCAN single point with independent-particle optics (12 atoms, 100 k-points, 6,400-point k-mesh for the optics, 102 bands): 47 s on 16 vCPUs (AMD EPYC).", "r²SCAN single point with independent-particle optics (12 atoms, 100 k-points, 102 bands, k·p interpolation between the k-points): 29 s on 4 vCPUs (AMD EPYC).", "Together these used 2.4 vCPU-hours."]}}